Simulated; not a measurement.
{"conductor": "Al (fcc)", "boundary": "Σ21 (111) twist boundary", "disorientation_deg": 21.8, "series": ["The resistance of grain boundaries in Al (fcc): twist on (111)", "The resistance of the Σ21 (111) twist boundary in cubic conductors"], "method": "Landauer transmission at zero bias between two semi-infinite perfect crystals, from plane-wave PAW DFT in our DFT code, in r²SCAN, PBEsol and LAK (the meta-GGA of Lebeda, Aschebrock and Kümmel), all on one structure. The junction's potential comes from a slab of 161 atoms, with about 15 Å or more of each crystal, k-points that span 38 Å or more, a Gaussian smearing of 0.1 eV and no search for lower electronic states. Each crystal's potential comes from a bulk run of its own. The plane waves fade out smoothly around 300 eV in r²SCAN, 300 eV in PBEsol and 570 eV in LAK. The conductance per area, G, is averaged over the electrons' energies at 300 K, with the atoms at rest, and is summed over 688 inequivalent k-points in r²SCAN, which the program refined. With G₁ and G₂ the perfect crystals' ballistic conductances, the specific resistance is 1/G − (1/G₁ + 1/G₂)/2, a formula that takes the arriving electrons' directions to be randomised. 1 fΩ m² is 10⁻¹⁵ Ω m². In r²SCAN, PBEsol and LAK we left out the program's second self-consistent run, at 300 K and on refined k-points.", "structure_found_by": "The clean boundary is flat, ordered and at 0 K. 1,915 trials on interatomic potentials, ranked by the learned potential PET-MAD, proposed its forms. r²SCAN relaxed the best in a periodic bicrystal, whose boundaries are about 15 Å apart, and this is the lowest that ended soundly, or the simplest that ties with it. It was then set between two perfect crystals at r²SCAN's lattice, which were held at the offset of that bicrystal's grains, and r²SCAN relaxed the 21 Å between them again, in a slab with about 7 Å or more of each.", "tests": "On 15 ordered grain boundaries in 11 conductors, 25 Å of each crystal in the slab changed the resistance by at most 0.5%. Relaxing a region about 10 Å thicker around each of those boundaries changed its resistance by at most 2%. As a second code, SIESTA with TBtrans repeated 200 of our smaller ordered boundaries in PBEsol, on the same structures and by the same formula. Of those, 95 had a guest, and 183 were drawn at random. It gave no result on 2 more. Our DFT code's whole resistance differed from SIESTA's by a median 1.3%, and by at most 20%.", "lab_check": "This method missed its lab check. As a share of what measured polycrystals show for each boundary crossed, which is itself uncertain by up to twofold, the median resistance of clean coincidence boundaries was about 90% in Al, 20% in Cu and 20% in Ni. Against less certain measurements it was about 50% in Au and 80% in Mo. Aluminium's coherent twin resisted 9 times as much as in its one measurement, in each of two programs. Earlier studies by this method missed too, as real boundaries in bulk metals resisted more than the calculated ones.", "results": {"r²SCAN": {"specific_resistance_fOhm_m2": 0.273, "conductance_per_fOhm_m2": 1.013, "perfect_crystal's_ballistic_conductance_per_fOhm_m2": 1.4, "percent_of_channels_reflected": 27.6, "percent_that_must_reflect_for_want_of_a_channel_at_the_same_wavevector_of_this_cell": 5.0, "program's_estimate_of_the_k_sum's_error_in_the_conductance_percent": 0.5}, "PBEsol": {"specific_resistance_fOhm_m2": 0.227, "conductance_per_fOhm_m2": 1.104, "perfect_crystal's_ballistic_conductance_per_fOhm_m2": 1.47, "percent_of_channels_reflected": 25.1, "percent_that_must_reflect_for_want_of_a_channel_at_the_same_wavevector_of_this_cell": 4.0, "program's_estimate_of_the_k_sum's_error_in_the_conductance_percent": 0.5}, "LAK": {"specific_resistance_fOhm_m2": 0.289, "conductance_per_fOhm_m2": 0.9823, "perfect_crystal's_ballistic_conductance_per_fOhm_m2": 1.37, "percent_of_channels_reflected": 28.3, "percent_that_must_reflect_for_want_of_a_channel_at_the_same_wavevector_of_this_cell": 5.0, "program's_estimate_of_the_k_sum's_error_in_the_conductance_percent": 0.5}}, "range_across_methods_as_percent_of_their_mean": 23.4, "resistivity_that_one_such_boundary_across_a_line_every_10_nm_would_add_uOhm_cm": {"r²SCAN": 2.73, "PBEsol": 2.27, "LAK": 2.89}, "copper_calculated_likewise": {"boundary": "Σ21 (111) twist boundary", "specific_resistance_fOhm_m2": {"r²SCAN": 0.101, "PBEsol": 0.103, "LAK": 0.102}, "this_boundary's_over_that": {"r²SCAN": 2.7, "PBEsol": 2.2, "LAK": 2.8}}, "the_boundary": {"about": "In r²SCAN, for the clean boundary in the periodic bicrystal. A bond joins atoms within 3.41 Å. An atom is disturbed if its neighbours lie, as a root mean square, over a tenth of the shortest bond from their places in either grain.", "lattice_constants_A": [3.995, 3.995, 3.995], "energy_J_m2": 0.324, "excess_volume_A3_per_A2": 0.17, "repeat's_area_A2": 48.4, "the_boundary's_plane_is": "no mirror or glide plane", "disturbed_atoms_per_nm2": 28.9, "net_bonds_missing_per_nm2": 4.1, "shortest_distances_A": {"bicrystal": {"Al–Al": 2.65}, "bulk": {"Al–Al": 2.82}}}, "its_electrons": {"method": "r²SCAN", "percent_reflected_at_0.15_eV_below_the_Fermi_level_at_it_and_0.15_eV_above": [26, 28, 27]}, "structure": {"repeat_in_the_plane_A": [[6.4721, 3.7367, 0.0], [-6.4721, 3.7367, 0.0]], "lower_crystal": {"fills_the_heights_below_A": 5.853, "vectors_A": [[0.9246, -2.669, 0.0], [2.7737, -0.5338, 0.0], [1.2328, -1.0676, 2.3063]], "atoms_A": [["Al", 1.695, 5.071, 7.006]]}, "atoms_between_A": [["Al", 1.695, 5.071, 7.022], ["Al", 4.469, 4.539, 7.017], ["Al", -5.703, 4.002, 7.017], ["Al", -2.926, 3.469, 7.018], ["Al", -0.153, 2.936, 7.018], ["Al", 2.618, 2.403, 7.019], ["Al", -1.079, 5.607, 7.019], ["Al", 2.928, 4.004, 9.327], ["Al", -1.69, 2.403, 9.325], ["Al", -2.621, 5.073, 9.325], ["Al", 0.153, 4.538, 9.326], ["Al", 1.077, 1.863, 9.326], ["Al", -4.467, 2.937, 9.326], ["Al", 5.698, 3.473, 9.327], ["Al", 1.383, 3.462, 11.615], ["Al", 0.461, 6.148, 11.617], ["Al", -3.226, 1.871, 11.622], ["Al", -1.393, 4.007, 11.624], ["Al", -4.157, 4.538, 11.626], ["Al", 4.159, 2.935, 11.633], ["Al", -0.465, 1.334, 11.649], ["Al", 1.71, 5.06, 13.851], ["Al", -1.058, 5.652, 13.937], ["Al", -0.208, 2.973, 13.939], ["Al", 2.574, 2.379, 13.952], ["Al", -5.664, 4.025, 13.959], ["Al", -2.905, 3.455, 13.967], ["Al", 4.469, 4.488, 13.98], ["Al", 6.127, 3.55, 16.354], ["Al", -4.025, 4.123, 16.363], ["Al", -2.146, 2.016, 16.369], ["Al", -1.221, 4.59, 16.387], ["Al", 3.427, 3.084, 16.394], ["Al", 0.684, 2.481, 16.396], ["Al", 1.533, 5.188, 16.485], ["Al", -0.608, 1.438, 18.68], ["Al", -1.533, 6.242, 18.697], ["Al", -2.46, 3.579, 18.702], ["Al", 2.173, 1.972, 18.706], ["Al", -5.234, 3.054, 18.709], ["Al", 3.099, 4.647, 18.713], ["Al", 0.312, 4.102, 18.718], ["Al", 4.636, 4.109, 21.015], ["Al", -0.92, 3.039, 21.014], ["Al", 0.932, 0.912, 21.016], ["Al", -3.69, 2.51, 21.014], ["Al", -2.763, 5.178, 21.015], ["Al", 0.009, 5.713, 21.013], ["Al", 1.859, 3.576, 21.013], ["Al", 1.55, 5.179, 23.309], ["Al", -1.223, 4.643, 23.312], ["Al", 6.173, 3.578, 23.314], ["Al", -3.999, 4.112, 23.313], ["Al", 3.401, 3.044, 23.312], ["Al", -2.149, 1.974, 23.314], ["Al", 0.625, 2.51, 23.313], ["Al", 3.091, 4.644, 25.62], ["Al", -0.608, 1.442, 25.62], ["Al", 2.166, 1.976, 25.62], ["Al", -1.531, 6.246, 25.62], ["Al", -5.23, 3.045, 25.62], ["Al", -2.457, 3.577, 25.62], ["Al", 0.316, 4.112, 25.62]], "upper_crystal": {"fills_the_heights_above_A": 26.782, "vectors_A": [[1.8492, -2.1352, 0.0], [2.7737, 0.5338, 0.0], [1.541, -0.5338, 2.3063]], "atoms_A": [["Al", 1.55, 5.179, 23.322]]}}, "run_times": ["r²SCAN relaxation between two leads, in our DFT code (105 atoms): 18 s on 32 vCPUs (AMD EPYC).", "r²SCAN transmission in our DFT code (161 atoms): 82 s on one H100.", "PBEsol transmission in our DFT code (161 atoms): 82 s on one H100.", "LAK transmission in our DFT code (161 atoms): 143 s on one H100."]}